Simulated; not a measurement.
{"formula": "FeSO4", "space_group": "Pnma", "property": "relaxed structure and ground state", "method": {"name": "vdW-DF-cx", "program": "VASP 6.6.1", "in_general": "The crystal is relaxed with density functional theory in VASP, a plane-wave PAW code, using vdW-DF-cx, a nonlocal van der Waals functional, with spin. DFT starts from a learned potential's guess (PET-MAD or PET-OMat) where that lies near the starting structure, and from the starting structure too where the guess goes far. A few collinear magnetic orders are tried wherever a moment survives, and the relaxation keeps the starting symmetry unless such an order lowers it. All this is at 0 K, for perfectly ordered crystals, without zero-point energy, spin–orbit coupling or a Hubbard U. VASP gives the energies, forces and stresses, and our own optimiser moves the atoms and the cell, with the stress corrected for the finite cutoff.", "caveats": ["This functional's exchange is a GGA's, which makes a magnetic insulator's gap far too narrow, or closes it. In our test rev-vdW-DF2 gave NiCl₂ 1.0 eV, where HSE06 gave 4.2."]}, "notes": ["This functional's exchange is a GGA's, which makes a magnetic insulator's gap far too narrow, or closes it. In our test rev-vdW-DF2 gave NiCl₂ 1.0 eV, where HSE06 gave 4.2."], "values": {"volume_Å3_per_atom": 11.72, "density_g_per_cm3": 3.59, "formation_energy_eV_per_atom": -1.255, "band_gap_eV": 0.19, "least_direct_gap_eV": 0.19, "magnetic_order": "antiferromagnetic", "net_spin_moment_μB_per_formula_unit": 0.0, "largest_atomic_spin_moment_μB": 3.3}, "structure": {"cell": {"a": 8.729, "b": 6.716, "c": 4.798}, "sites": [["Fe", "4a", 0, 0, 0], ["S", "4c", 0.178, 0.25, 0.4757], ["O", "4c", 0.1226, 0.25, 0.7711], ["O", "4c", 0.3515, 0.25, 0.4635], ["O", "8d", 0.1251, 0.0657, 0.3364]], "relaxed_in": "vdW-DF-cx", "starting_structure": "a measured one from the Crystallography Open Database", "before_relaxation": {"space_group": "Pnma", "cell": {"a": 8.704, "b": 6.801, "c": 4.787}, "sites": [["Fe", "4a", 0, 0, 0], ["S", "4c", 0.1782, 0.25, 0.4766], ["O", "4c", 0.1222, 0.25, 0.7681], ["O", "4c", 0.3496, 0.25, 0.4686], ["O", "8d", 0.1259, 0.0708, 0.3377]]}}, "measured": ["Measured at an unlisted temperature: a = 8.704 Å, b = 6.801 Å and c = 4.787 Å (Weil, Acta Crystallographica E, 2007; COD 2216658). The relaxed volume is 0.7% smaller. In the measured cell, the relaxed fractional coordinates put every atom within 0.04 Å of its measured place."], "notes_on_the_results": {"notes": ["Relaxed FeSO₄: space group Pnma, 24 atoms in the primitive cell, 11.72 Å³ per atom, 3.59 g/cm³", "Neighbours: Fe has 6 O (2 at 2.00, 2 at 2.13 and 2 at 2.27 Å) [FeO₆ octahedron, uneven bonds, angles 75 to 105°]. S has 4 O (2 at 1.48, 1 at 1.50 and 1 at 1.52 Å). O1 has 1 S at 1.50 Å and 2 Fe at 2.27 Å. O2 has 1 S at 1.52 Å and 2 Fe at 2.13 Å. O3 has 1 S at 1.48 Å and 1 Fe at 2.00 Å (S–O–Fe 136°). The shortest Fe–Fe distance is 3.36 Å.", "Formation energy: −1.255 eV per atom, from ferromagnetic bcc Fe (space group Im-3m), orthorhombic S₈ (space group Fddd) and O₂ molecules.", "Magnetism: antiferromagnetic, with no net moment. Spins are parallel out to 4.80 Å, and opposed in all of the Fe–Fe pairs at 4.98 Å and in none at 5.86 Å. The spins form alternating (100) layers, 4.4 Å apart. The moments within atomic spheres, whose radii are about 0.4 of each atom's shortest bond and so grow with it, are Fe ±3.30, O1 ±0.05, O2 ±0.05, O3 ±0.04 μB.", "No state is clearly lower than this one, of those found from 13 collinear starts. On the structure relaxed from parallel spins, rougher runs with fewer k-points give the states these energies in meV per Fe, by the share of Fe–Fe pairs that are opposed: none at 3.36 Å, all at 4.80 Å and half at 4.98 Å, −12.9; this order (none at 3.36 Å, none at 4.80 Å and all at 4.98 Å), −10.4; none at 3.36 Å, none at 4.80 Å and half at 4.98 Å, −5.5; half at 3.36 Å, none at 4.80 Å and half at 4.98 Å, −0.9; parallel, 0; all at 3.36 Å, none at 4.80 Å and none at 4.98 Å, +0.3. With the full k-points, and relaxed only where that promised a gain, this state lies 10.4 meV per Fe below parallel spins. Relaxing this order promised next to no gain, so its structure is the one to which the parallel start relaxed. The list leaves out further states, from −0.8 up.", "Band gap (vdW-DF-cx): 0.19 eV, direct, at the zone-boundary point k = (0, 0, 0.5). The valence bands are as high at the zone-boundary point k = (0.5, 0, 0.5), to within 0.01 eV. Here k is in the reciprocal axes of the conventional cell."]}, "run_times": {"this_calculation": ["VASP, vdW-DF-cx single point, 20 runs: from 39 s (24 atoms, 36 k-points, light settings) to 26 min (48 atoms, 48 k-points, spin-polarised) on 32 vCPUs, summing to 2.3 h.", "The learned potential PET-OMat, finite-difference Hessian to precondition DFT's relaxation (24 atoms): 9 s on 4 vCPUs (Intel Xeon).", "VASP, vdW-DF-cx relaxation (24 atoms, 36 k-points, spin-polarised, 4 steps): 13 min on 32 vCPUs (AMD EPYC).", "VASP, vdW-DF-cx single point with band energies (24 atoms, 96 k-points, bands at 218 k-points, spin-polarised): 37 min on 32 vCPUs (AMD EPYC).", "Together these used 101 vCPU-hours."]}}